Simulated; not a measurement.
{"formula": "CeO2", "space_group": "Fm-3m", "property": "a calculation that gave no result", "of": {"calculation": "a core-hole calculation", "settings": {"element": "Ce", "functional": "hse06"}}, "method": {"name": "a core-hole calculation in HSE06, for the crystal as relaxed in r²SCAN", "program": "dft"}, "notes": ["The remaining notes are on the crystal's structure and ground state.", "The gap in r²SCAN is typically 20 to 30% too narrow, by our tests."], "structure": {"cell": {"a": 5.438}, "sites": [["Ce", "4a", 0, 0, 0], ["O", "8c", 0.25, 0.25, 0.25]], "relaxed_in": "r²SCAN", "starting_structure": "a measured one from the Crystallography Open Database"}, "ground_state": {"method": "r²SCAN", "program": "dft", "energy_above_hull_meV_per_atom": 0, "magnetic_order": "none"}, "notes_on_the_results": {"notes": ["The DFT code gave no binding energy, since with the hole the supercell's moments or occupations changed by more than it allows for a hole."]}, "run_times": {"this_calculation": ["HSE06 single point (3 atoms, 128 k-points): 6 s on 16 vCPUs (AMD EPYC).", "r²SCAN DFPT permittivity and Born charges with their ground state (3 atoms, 432 k-points, 576-point k-mesh for the field's response in a reduced basis): 31 s on 4 vCPUs (AMD EPYC).", "pydefect, image-charge correction: 2 s on 4 vCPUs (AMD EPYC).", "HSE06 ΔSCF core-level binding energy from a ground state and a spin-polarised core-hole run, with its final state rejected (48 atoms, 2×2×2 k-mesh): 11 min on 16 vCPUs (AMD EPYC).", "Together these used 3.1 vCPU-hours."]}}